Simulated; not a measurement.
{"formula": "Ce2Ge3O9", "space_group": "P-1", "property": "band gap", "method": {"name": "HSE06, without phonons or spin–orbit coupling", "program": "dft", "known_error": "We have no test on such magnets, and in our tests on 44 magnetic insulators of 3d metals HSE06 missed the measured gap by 0.7 eV on average."}, "notes": ["Coordinates of k are in the reciprocal axes of the conventional cell.", "The remaining notes are on the crystal's structure and ground state.", "r²SCAN+U can choose the wrong magnetic order, or give one to a crystal that really has none."], "caution": "The crystal's structure or ground state is in some doubt; see the notes after the results.", "values": {"band_gap_eV": 2.89, "gap_type": "direct", "valence_top_at": "Γ", "conduction_bottom_at": "Γ", "least_direct_gap_eV": 2.89, "sizes_of_the_largest_moments_within_atomic_spheres_μB": {"Ce": 0.94}}, "structure": {"cell": {"a": 5.719, "b": 7.712, "c": 8.765, "alpha": 107.81, "beta": 108.37, "gamma": 91.3}, "sites": [["Ce", "2i", 0.1336, 0.1984, 0.2173], ["Ce", "2i", 0.1869, 0.8156, 0.4147], ["Ge", "2i", 0.2384, 0.5141, 0.0028], ["Ge", "2i", 0.3366, 0.4878, 0.66], ["Ge", "2i", 0.4284, 0.0746, 0.8539], ["O", "2i", 0.0092, 0.6752, 0.0458], ["O", "2i", 0.1232, 0.0127, 0.6966], ["O", "2i", 0.1325, 0.5197, 0.7795], ["O", "2i", 0.1722, 0.291, 0.4999], ["O", "2i", 0.2906, 0.9923, 0.9982], ["O", "2i", 0.3533, 0.5371, 0.2338], ["O", "2i", 0.4031, 0.683, 0.6183], ["O", "2i", 0.4179, 0.9688, 0.3035], ["O", "2i", 0.4672, 0.3273, 0.954]], "relaxed_in": "r²SCAN+U (U = 1 eV on Ce)", "starting_structure": "a calculated one from the Materials Project"}, "ground_state": {"method": "r²SCAN+U", "program": "dft", "energy_above_hull_meV_per_atom": 0, "band_gap_eV": 1.27, "magnetic_order": "ferromagnetic", "kind_of_order_is_decided_in_this_method": false}, "notes_on_the_results": {"notes": ["Both edges belong to the majority spin.", "The valence bands are as high at the zone-boundary point k = (0.5, 0, 0), to within 0.01 eV.", "The remaining notes are on the crystal's structure and ground state.", "The magnetic order is undecided, since the lowest states are too close to rank with confidence."]}, "run_times": {"this_property": ["HSE06 single point with band energies, with its SCF unconverged (28 atoms, 36 k-points, bands at 8 k-points, spin-polarised): 4.2 min on 16 vCPUs (AMD EPYC).", "HSE06 single point with band energies (28 atoms, 36 k-points, bands at 8 k-points, spin-polarised): 55 min on 16 vCPUs (AMD EPYC).", "Together these used 16 vCPU-hours."]}}